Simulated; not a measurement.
{"formula": "Fe7C3", "space_group": "Pnma", "property": "relaxed structure and formation energy", "method": {"name": "r²SCAN", "program": "dft", "known_error": "On magnetic metals in our tests, it missed measured formation enthalpies by 0.08 eV per atom and volumes by 2% on average. Its competing phases and elements may have used any of our builds. Put on one zero, their energies agreed within 0.13 meV per atom in nine of ten, but about one magnetic run in fifty ended in another state."}, "notes": ["A learned potential took the relaxation's first steps, and DFT finished it. No distortion of lower symmetry was looked for, except any that an order of spins or orbitals brings, so the crystal may be unstable against one.", "The hull is built from a list of measured and predicted phases of these elements, in the same method. Most of those were relaxed by a learned potential and then loosely by DFT, which in a few left the potential's cell as it was.", "In our tests the cohesive energies of 22 transition metals missed by 0.4 eV per atom on average, and a compound carries its elements' errors in proportion.", "The states at the Fermi level are averaged over about 0.1 eV.", "A label such as Fe1 counts that element's sites, in the structure's order.", "r²SCAN puts the magnetic metals Cr, Fe and Co too low in energy beside many of their compounds, so one that has been made can seem unstable, most of all where that element is among its competing phases. In our tests, the formation energies of CoSb, Co₂P, Zr₂Co, HfCo₂, FeGe, FeSi and Cr₃Si lay about 0.1 to 0.2 eV per atom above measured ones, but those of Pt's alloys with Cr or Fe (CrPt₃, FePt, FePt₃ and Fe₃Pt) lay about as far below.", "r²SCAN can give a metal moments that are too large, or that the real one lacks, and can choose the wrong order."], "values": {"formation_energy_eV_per_atom": 0.189, "energy_above_hull_meV_per_atom": 189, "cohesive_energy_eV_per_atom": 5.36, "band_gap_eV": 0.0, "states_at_fermi_level_per_eV_per_atom": 0.46, "unenhanced_sommerfeld_coefficient_mJ_per_K2_per_mol_of_atoms": 1.08, "density_g_per_cm3": 7.78, "volume_Å3_per_atom": 9.12, "magnetic_order": "ferromagnetic", "kind_of_order_is_decided_in_this_method": true, "net_moment_μB_per_formula_unit": 14.97, "dimensions_of_bonding": 3, "is_polar": false, "nearest_neighbours_Å": {"Fe–C": 1.93}, "neighbours": {"Fe1 and Fe4": "3 C at 1.93 to 2.00 Å and 11 Fe at 2.51 to 2.70 Å", "Fe2": "3 C (1 at 2.00 and 2 at 2.01 Å) and 12 Fe at 2.49 to 2.69 Å", "Fe3": "4 C (2 at 2.05 and 2 at 2.47 Å, the nearest two 96° apart) and 11 Fe at 2.50 to 2.67 Å", "Fe5": "4 C (2 at 2.04 to 2.05 and 2 at 2.39 to 2.44 Å, the nearest two 147° apart) and 11 Fe at 2.47 to 2.69 Å", "C1 and C2": "8 Fe (6 at 1.93 to 2.05 and 2 at 2.39 to 2.47 Å)"}, "lowest_mixture_of_other_formulas": [{"formula": "Fe", "share_of_atoms": 0.7}, {"formula": "C", "share_of_atoms": 0.3}], "energy_above_that_mixture_meV_per_atom": 189}, "measured": ["Measured on Fe7C3 (hexagonal, P63mc): density 7.61 g/cm³ (300 K).", "Measured on Fe7C3 (phase not stated): density 7.62 g/cm³ (300 K, ferromagnetic, powder X-ray diffraction).", "Measured: volume 9.31 Å³/atom (diffraction)."], "structure": {"cell": {"a": 4.502, "b": 6.856, "c": 11.815}, "sites": [["Fe", "4c", 0.0767, 0.25, 0.1271], ["Fe", "4c", 0.2521, 0.25, 0.9164], ["Fe", "4c", 0.2543, 0.25, 0.7042], ["Fe", "8d", 0.0727, 0.066, 0.3109], ["Fe", "8d", 0.25, 0.5657, 0.0208], ["C", "4c", 0.472, 0.25, 0.0633], ["C", "8d", 0.0305, 0.0274, 0.8447]], "relaxed_in": "r²SCAN", "before_relaxation": {"source": "a calculated one from the Materials Project", "space_group": "Pnma", "cell": {"a": 4.517, "b": 6.857, "c": 11.762}, "sites": [["Fe", "4c", 0.077, 0.25, 0.1279], ["Fe", "4c", 0.2754, 0.25, 0.9123], ["Fe", "4c", 0.3022, 0.25, 0.6994], ["Fe", "8d", 0.058, 0.0637, 0.309], ["Fe", "8d", 0.2476, 0.5663, 0.0162], ["C", "4c", 0.4674, 0.25, 0.0613], ["C", "8d", 0.0436, 0.0261, 0.8521]]}}, "notes_on_the_results": {"notes": ["Through its 3 to 4 C, each Fe shares edges with 2 to 6 Fe, and corners with 13 to 18 Fe (Fe–C–Fe 71 to 144°).", "The formation energy is relative to ferromagnetic bcc Fe and graphite.", "Another structure of this formula, one from the Materials Project in space group P6_3mc, lies 11 meV per atom above the crystal.", "The relaxed crystal is itself among the listed phases, one from the Materials Project, and the Materials Project or the COD lists a sample in its space group."]}, "run_times": {"relaxation_and_ground_state": ["The learned potential PET-OMat, first guess at the structure, which DFT may not use (40 atoms): 9 s on 4 vCPUs (AMD EPYC).", "r²SCAN single point, 2 runs (40 atoms, spin-polarised): 26 s (30 k-points) and 97 s (240 k-points) on 16 vCPUs (AMD EPYC).", "r²SCAN relaxation (40 atoms, 126 k-points, spin-polarised, 7 steps): 2.0 min on 16 vCPUs (AMD EPYC).", "r²SCAN single point, 45 runs: from 17 s (40 atoms, 120 k-points, light settings) to 1.7 min (40 atoms, 240 k-points, spin-polarised) on 16 vCPUs (AMD EPYC), summing to 32 min.", "r²SCAN relaxation, 2 runs (40 atoms, 96 k-points, spin-polarised, 9 steps): 2.0 to 3.0 min each on 16 vCPUs (AMD EPYC).", "r²SCAN single point with band energies (40 atoms, 240 k-points, bands at 130 k-points, spin-polarised): 8.1 min on 16 vCPUs (AMD EPYC).", "Together these used 13 vCPU-hours."]}}